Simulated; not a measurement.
{"formula": "PdCrTe6", "space_group": "P-1", "property": "relaxed structure and formation energy", "method": {"name": "r²SCAN+rVV10", "program": "dft"}, "notes": ["A learned potential took the relaxation's first steps, and DFT finished it. No distortion of lower symmetry was looked for, except any that an order of spins or orbitals brings, so the crystal may be unstable against one.", "The values with spin–orbit coupling rest on a further run, with no atom moved and the spins started along c. All the others leave it out.", "The hull is built from a list of measured and predicted phases of these elements, in the same method. Most of those were relaxed by a learned potential and then loosely by DFT, which in a few left the potential's cell as it was.", "In our tests the cohesive energies of 22 transition metals missed by 0.4 eV per atom on average, and a compound carries its elements' errors in proportion.", "The states at the Fermi level are averaged over about 0.1 eV.", "A label such as Te1 counts that element's sites, in the structure's order.", "Our list of phases has no other structure of this formula, so none was compared.", "r²SCAN+rVV10 can give a metal moments that are too large, or that the real one lacks, and can choose the wrong order."], "values": {"formation_energy_eV_per_atom": -0.167, "energy_above_hull_meV_per_atom": 108, "cohesive_energy_eV_per_atom": 3.07, "band_gap_eV": 0.0, "states_at_fermi_level_per_eV_per_atom": 0.39, "unenhanced_sommerfeld_coefficient_mJ_per_K2_per_mol_of_atoms": 0.92, "density_g_per_cm3": 7.11, "volume_Å3_per_atom": 26.96, "magnetic_order": "antiferromagnetic", "kind_of_order_is_decided_in_this_method": true, "net_moment_μB_per_formula_unit": 0.0, "formation_energy_with_spin_orbit_eV_per_atom": -0.167, "band_gap_with_spin_orbit_eV": 0.0, "states_at_fermi_level_with_spin_orbit_per_eV_per_atom": 0.41, "dimensions_of_bonding": 3, "is_polar": false, "nearest_neighbours_Å": {"Cr–Te": 2.64, "Pd–Te": 2.73}, "neighbours": {"Pd": "6 Te (2 at 2.73, 2 at 2.74 and 2 at 2.75 Å) [PdTe₆ octahedron, angles 81 to 99°]", "Cr": "6 Te (2 at 2.64, 2 at 2.68 and 2 at 2.72 Å) [CrTe₆ octahedron, angles 85 to 95°]", "Te1": "1 Cr at 2.68 Å, 1 Pd at 2.74 Å and 1 Te at 2.80 Å", "Te2": "1 Cr at 2.64 Å, 1 Pd at 2.73 Å (Cr–Te–Pd 114°) and 1 Te at 3.08 Å", "Te3": "1 Cr at 2.72 Å, 1 Pd at 2.75 Å and 1 Te at 2.88 Å"}, "lowest_mixture_of_other_formulas": [{"formula": "PdTe2", "space_group": "P-3m1", "share_of_atoms": 0.375, "formation_energy_eV_per_atom": -0.349, "structure_is_from": "the Materials Project"}, {"formula": "Cr5Te8", "space_group": "C2/m", "share_of_atoms": 0.325, "formation_energy_eV_per_atom": -0.442, "structure_is_from": "the Materials Project"}, {"formula": "Te", "share_of_atoms": 0.3}], "energy_above_that_mixture_meV_per_atom": 108}, "structure": {"cell": {"a": 6.665, "b": 6.517, "c": 6.647, "alpha": 86.51, "beta": 60.38, "gamma": 61.88}, "sites": [["Pd", "1a", 0, 0, 0], ["Cr", "1g", 0, 0.5, 0.5], ["Te", "2i", 0.1408, 0.308, 0.0736], ["Te", "2i", 0.1795, 0.7844, 0.289], ["Te", "2i", 0.5034, 0.2068, 0.4126]], "relaxed_in": "r²SCAN+rVV10", "before_relaxation": {"source": "a calculated one from the Alexandria database", "space_group": "P-1", "cell": {"a": 6.565, "b": 6.595, "c": 6.664, "alpha": 87.37, "beta": 60.88, "gamma": 61.87}, "sites": [["Pd", "1a", 0, 0, 0], ["Cr", "1g", 0, 0.5, 0.5], ["Te", "2i", 0.1448, 0.3067, 0.0782], ["Te", "2i", 0.1751, 0.778, 0.2951], ["Te", "2i", 0.5, 0.2115, 0.4171]]}}, "notes_on_the_results": {"notes": ["Through its 6 Te, Pd shares corners with 6 Cr. Through its 6 Te, Cr shares corners with 6 Pd.", "The formation energy is relative to fcc Pd (ferromagnetic in r²SCAN+rVV10, unlike the real metal; the moments lower that metal by about 10 meV per Pd atom), antiferromagnetic bcc Cr and trigonal Te."], "on_the_method": {"known_error": "On compounds with a large volume per atom in our tests, it missed measured formation enthalpies by 0.06 eV per atom and volumes by 1.7% on average. Its competing phases and elements may have used any of our builds. Put on one zero, their energies agreed within 0.13 meV per atom in nine of ten, but about one magnetic run in fifty ended in another state."}}, "run_times": {"relaxation_and_ground_state": ["The learned potential PET-OMat, first guess at the structure, which DFT may not use (8 atoms): 8 s on 4 vCPUs (Intel Xeon).", "r²SCAN+rVV10 single point (8 atoms, 48 k-points, spin-polarised): 15 s on 4 vCPUs (AMD EPYC).", "r²SCAN+rVV10 single point, 16 runs: from 8 s (8 atoms, 192 k-points, light settings) to 59 s (16 atoms, 224 k-points, spin-polarised) on 16 vCPUs (AMD EPYC), summing to 6.2 min.", "r²SCAN+rVV10 relaxation, 2 runs (spin-polarised): 43 s (16 atoms, 90 k-points, 6 steps) and 55 s (8 atoms, 210 k-points, 10 steps) on 16 vCPUs (AMD EPYC).", "r²SCAN+rVV10 single point with band energies (16 atoms, 224 k-points, bands at 284 k-points, spin-polarised): 1.8 min on 16 vCPUs (AMD EPYC).", "r²SCAN+rVV10 single point with density of states (16 atoms, 60 k-points, 480-point k-mesh for the density of states, spin-polarised): 46 s on 16 vCPUs (AMD EPYC).", "r²SCAN+rVV10+SOC single point with density of states (16 atoms, 60 k-points, 480-point k-mesh for the density of states): 5.4 min on 16 vCPUs (AMD EPYC).", "Together these used 4.2 vCPU-hours."]}}